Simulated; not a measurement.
{"formula": "Sr2La2MgMnO8", "space_group": "C2/m", "property": "relaxed structure and formation energy", "method": {"name": "r²SCAN+U (U = 1.7 eV on Mn)", "program": "dft", "known_error": "On oxides and halides with a U in our tests, it missed measured formation enthalpies by 0.03 eV per atom and volumes by 1% on average. Its competing phases and elements may have used any of our builds. Put on one zero, their energies agreed within 0.13 meV per atom in nine of ten, but about one magnetic run in fifty ended in another state."}, "notes": ["A learned potential took the relaxation's first steps, and DFT finished it. No distortion of lower symmetry was looked for, except any that an order of spins or orbitals brings, so the crystal may be unstable against one.", "The hull is built from a list of measured and predicted phases of these elements, in the same method. Most of those were relaxed by a learned potential and then loosely by DFT, which in a few left the potential's cell as it was.", "The energies of the metals with a U, and of O₂, F₂ and Cl₂, each have a shift that is fitted to measured formation enthalpies.", "A label such as Sr1 counts that element's sites, in the structure's order.", "Its gap is called direct or indirect in the zone of the magnetic cell, which is twice as large as the crystal's primitive cell and folds its bands.", "In our tests on oxides, the gap in r²SCAN with a U missed measured ones by 0.5 eV on average, and was about as often too wide as too narrow.", "r²SCAN+U can choose the wrong magnetic order, or give one to a crystal that really has none."], "values": {"formation_energy_eV_per_atom": -3.15, "energy_above_hull_meV_per_atom": 24, "band_gap_eV": 1.37, "gap_is_direct": true, "least_direct_gap_eV": 1.37, "density_g_per_cm3": 5.91, "volume_Å3_per_atom": 13.26, "magnetic_order": "antiferromagnetic", "kind_of_order_is_decided_in_this_method": true, "net_moment_μB_per_formula_unit": 0.0, "dimensions_of_bonding": 3, "is_polar": false, "nearest_neighbours_Å": {"Mn–O": 1.83, "Mg–O": 1.92, "La–O": 2.33, "Sr–O": 2.51}, "neighbours": {"Sr1": "9 O at 2.51 to 2.79 Å", "Sr2": "9 O at 2.51 to 2.76 Å", "La1": "9 O at 2.33 to 2.73 Å", "La2": "9 O at 2.35 to 2.81 Å", "Mg": "6 O at 1.92 to 2.29 Å [MgO₆ octahedron, uneven bonds, angles 87 to 95°]", "Mn": "6 O at 1.83 to 1.98 Å [MnO₆ octahedron]", "O1": "2 Mn at 1.90 Å (180° apart) and 4 Sr at 2.63 Å", "O2": "2 Mg at 1.96 Å (180° apart) and 4 La at 2.58 Å", "O3": "1 Mn at 1.83 Å, 1 Mg at 2.01 Å, 2 La at 2.59 Å and 2 Sr at 2.64 Å", "O4": "1 Mn at 1.98 Å, 3 Sr (1 at 2.51 and 2 at 2.76 Å) and 2 La at 2.73 Å", "O5": "1 Mn at 1.93 Å and 5 Sr (1 at 2.51, 2 at 2.70 and 2 at 2.75 Å)", "O6": "1 Mg at 2.29 Å and 5 La (1 at 2.35, 2 at 2.69 and 2 at 2.81 Å)", "O7": "1 Mg at 2.15 Å, 3 La (1 at 2.33 and 2 at 2.70 Å) and 2 Sr at 2.79 Å", "O8": "2 Mg at 1.92 Å (174° apart), 3 La (1 at 2.50, 1 at 2.59 and 1 at 2.63 Å) and 1 Sr at 2.62 Å", "O9": "2 Mn at 1.92 Å (177° apart), 3 Sr (2 at 2.62 and 1 at 2.68 Å) and 1 La at 2.62 Å"}, "shortest_distances_of_other_pairs_Å": {"La–Mg": 3.19, "Sr–Mg": 3.2, "Sr–Mn": 3.22, "La–Mn": 3.28, "La–La": 3.43, "Sr–La": 3.55, "Sr–Sr": 3.6, "Mn–Mn": 3.8, "Mg–Mn": 3.84, "Mg–Mg": 3.84}, "lowest_mixture_of_other_formulas": [{"formula": "La2MgMnO6", "space_group": "R-3", "share_of_atoms": 0.714, "formation_energy_eV_per_atom": -3.203, "structure_is_from": "the Materials Project"}, {"formula": "SrO", "space_group": "Fm-3m", "share_of_atoms": 0.286, "formation_energy_eV_per_atom": -3.05, "structure_is_from": "the Materials Project"}], "energy_above_that_mixture_meV_per_atom": 9}, "structure": {"cell": {"a": 13.156, "b": 3.84, "c": 15.395, "beta": 107.35}, "sites": [["Sr", "4i", 0.355, 0, 0.2145], ["Sr", "4i", 0.3566, 0, 0.964], ["La", "4i", 0.3624, 0, 0.7122], ["La", "4i", 0.3632, 0, 0.4648], ["Mg", "4i", 0.0058, 0, 0.6286], ["Mn", "4i", 0.0027, 0, 0.8772], ["O", "2a", 0, 0, 0], ["O", "2c", 0, 0, 0.5], ["O", "4i", 0.0008, 0, 0.7579], ["O", "4i", 0.155, 0, 0.1672], ["O", "4i", 0.1564, 0, 0.9162], ["O", "4i", 0.1764, 0, 0.4157], ["O", "4i", 0.1769, 0, 0.6646], ["O", "4i", 0.4972, 0, 0.6273], ["O", "4i", 0.4992, 0, 0.8759]], "relaxed_in": "r²SCAN+U (U = 1.7 eV on Mn)", "before_relaxation": {"source": "a calculated one from the Alexandria database", "space_group": "C2/m", "cell": {"a": 13.207, "b": 3.897, "c": 15.587, "beta": 107.52}, "sites": [["Sr", "4i", 0.3553, 0, 0.2142], ["Sr", "4i", 0.3573, 0, 0.9645], ["La", "4i", 0.3624, 0, 0.7122], ["La", "4i", 0.3626, 0, 0.4644], ["Mg", "4i", 0.0049, 0, 0.6276], ["Mn", "4i", 0.0022, 0, 0.8761], ["O", "2a", 0, 0, 0], ["O", "2c", 0, 0, 0.5], ["O", "4i", 0.0002, 0, 0.7557], ["O", "4i", 0.1574, 0, 0.17], ["O", "4i", 0.1579, 0, 0.9155], ["O", "4i", 0.1779, 0, 0.417], ["O", "4i", 0.1776, 0, 0.662], ["O", "4i", 0.4959, 0, 0.6262], ["O", "4i", 0.4969, 0, 0.8741]]}}, "notes_on_the_results": {"notes": ["Through its 9 O, Sr1 shares faces with 3 Sr, 2 La, 2 Mg and 2 Mn, edges with 2 Sr and 2 La, and corners with 3 Sr, 5 La and 1 Mn. Through its 9 O, Sr2 shares faces with 4 Sr, 1 La and 4 Mn, edges with 4 Sr, and corners with 5 Sr, 3 La and 1 Mn. Through its 9 O, La1 shares faces with 2 Sr, 3 La, 2 Mg and 2 Mn, edges with 2 Sr and 2 La, and corners with 5 Sr, 3 La and 1 Mg. Through its 9 O, La2 shares faces with 1 Sr, 4 La and 4 Mg, edges with 4 La, and corners with 3 Sr, 5 La and 1 Mg. Through its 6 O, Mg shares faces with 2 Sr and 6 La, and corners with 2 La, 3 Mg (Mg–O–Mg 174 to 180°) and 1 Mn. Through its 6 O, Mn shares faces with 6 Sr and 2 La, and corners with 2 Sr, 1 Mg and 3 Mn (Mn–O–Mn 177 to 180°).", "The formation energy is relative to fcc Sr (ferromagnetic in r²SCAN, unlike the real metal; the moments lower that metal by about 8 meV per Sr atom), double hcp La, hcp Mg, Mn's fitted energy and O₂'s fitted energy.", "The crystal lies 24 meV per atom above another structure of this formula, one from the Materials Project in space group Pmm2. That structure has a formation energy of −3.174 eV per atom and 13.3 Å³ per atom, and is listed with 28 atoms in its primitive cell. On its own mesh of k-points, that structure's gap is 2.5 eV in r²SCAN+U (a full calculation may find another magnetic order, and a gap that differs by about 1 eV).", "Occupations of the d shells' natural orbitals, out of 1 for each spin, with U = 1.7 eV on Mn: Mn, majority 0.99 × 3, 0.50, 0.45 and minority 0.34, 0.30, 0.15 × 2, 0.14."]}, "run_times": {"relaxation_and_ground_state": ["The learned potential PET-OMat, first guess at the structure, which DFT may not use (28 atoms): 10 s on 4 vCPUs (Intel Xeon).", "r²SCAN+U single point, 24 runs (spin-polarised): from 15 s (28 atoms, 36 k-points) to 95 s (56 atoms, 72 k-points) on 16 vCPUs (AMD EPYC), summing to 13 min.", "r²SCAN+U search for the lowest filling of the orbitals (28 atoms, 12 k-points, spin-polarised, light settings): 74 s on 4 vCPUs (AMD EPYC).", "r²SCAN+U relaxation, 2 runs (spin-polarised): 44 s (28 atoms, 60 k-points, 7 steps) and 51 s (56 atoms, 18 k-points, 5 steps) on 16 vCPUs (AMD EPYC).", "r²SCAN+U single point (28 atoms, 60 k-points, light settings): 20 s on 16 vCPUs (AMD EPYC).", "r²SCAN+U single point with band energies, 2 runs (56 atoms, 72 k-points, spin-polarised): 1.8 min (bands at 14 k-points) and 3.0 min (bands at 73 k-points) on 16 vCPUs (AMD EPYC).", "Together these used 5.3 vCPU-hours."]}}